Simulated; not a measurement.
{"conductor": "PtAl2 (fluorite)", "space_group": "Fm-3m (225)", "shape": "a free-standing (110) film", "atoms_in_the_bare_cut's_repeat": "Al22Pt11", "nominal_thickness_nm_at_r²SCAN's_lattice": 2.29, "series": ["The (110) films of PtAl2 (fluorite)"], "about": "The ballistic conductance counts the channels that are open along the current, with the atoms at rest. It's the most that this perfect periodic structure could pass, with ideal contacts, and isn't a resistivity: a real line conducts far less once it's longer than a mean free path, and roughness can scatter its surface's states most.", "method": "Plane-wave PAW DFT in VASP, in r²SCAN, PBEsol, RPBE and PBEsol+SOC, at 450 eV, with the datasets Al and Pt, about 15 Å of vacuum and no dipole correction. The structure is r²SCAN's, and in PBEsol and RPBE it's scaled evenly to that method's own bulk volume, without being relaxed again. PBEsol+SOC adds spin–orbit coupling to PBEsol's converged potential, without further self-consistency. The self-consistent run, which gives the work function, has a Gaussian smearing of 0.06 eV, and k-points that span 60 Å or more. In its fixed potential we took the bands and their slopes at 88 k-points in r²SCAN. Our own script then continued each level linearly across its cell of that mesh, found the chemical potential at 300 K, and averaged the number of open channels over the electrons' energies. The bulk's values are calculated likewise, along the same direction. The nominal thickness is that of a layer that holds the conductor's atoms at the bulk's mean volume for an atom. The excess energy is at 0 K, over as much of the bulk crystal as its atoms make. 1 fΩ m² is 10⁻¹⁵ Ω m², and one quantum is 77.5 µS.", "structure_found_by": "It's a flat cut through the crystal. It keeps r²SCAN's bulk lattice along its plane, in the shortest repeat. PBEsol relaxed all its atoms, both as cut and from a shaken start with no symmetry. The shaken one ended no lower, to within 10 meV, so r²SCAN then relaxed the other. Longer repeats and other packings weren't searched, so it needn't be the lowest form, and a real film might reconstruct or break up. r²SCAN's relaxation has 0.1 eV of smearing, and k-points that span 40 Å or more. With those it also tried a start with parallel moments and one with mixed signs. No moment of 0.1 μB stayed that lowers the cell by 3 meV, so the final runs start with no spin.", "tests": "Our sums gave free electrons' exact conductance within 1% in one, two and three dimensions, but they can miscount at a node or a small gap, usually upwards, unless the mesh there is very fine. Several metals' bulk conductances are within about 1% of those that a second code, our DFT code, gave by another method, and CoSi's and CuAl2's within 3%. A finer mesh moved most tested bulks' by at most about 1%. In seven films, of Cu, Ru, Mo, NiAl, MoP, CoSi and NbAs, a cutoff of 600 eV, 5 Å more vacuum, denser k-points or a finer mesh for the bands moved r²SCAN's conductance by at most 1.1%, its excess energy by 0.4% and its work function by 0.03 eV (0.7%). ", "lab_check": "The conductance hasn't been checked against measurements. The work functions missed our check, on 24 clean faces of ten elements, in films of 1.5 nm or more, against Derry, Kern and Worth's recommended values (as arXiv:1902.07811 quotes them). On average r²SCAN's were 0.28 eV (5.9%) off, PBEsol's 0.20 eV (4.2%) and RPBE's 0.41 eV (8.7%), mostly too low, where our mark was 5%. Their changes between faces were 38 to 43% off, against a mark of 35%, though about 89% had the right sign.", "results": {"r²SCAN": {"ballistic_conductance_along": {"[1-10]": {"in_quanta_of_2e2_over_h_per_nm_of_width": 20.8, "per_area_of_the_cross_section_per_fOhm_m2": 0.701, "the_bulk's_per_fOhm_m2": 0.89, "over_the_bulk's": 0.787, "quanta_with_the_chemical_potential_shifted_by_eV": {"-0.2": 20.2, "-0.1": 20.9, "+0.1": 20.8, "+0.2": 21.0}, "conductivity_over_the_bulk's_if_all_states_had_one_lifetime": 0.611}, "[001]": {"in_quanta_of_2e2_over_h_per_nm_of_width": 20.7, "per_area_of_the_cross_section_per_fOhm_m2": 0.7, "the_bulk's_per_fOhm_m2": 0.921, "over_the_bulk's": 0.76, "quanta_with_the_chemical_potential_shifted_by_eV": {"-0.2": 21.4, "-0.1": 21.8, "+0.1": 19.5, "+0.2": 18.7}, "conductivity_over_the_bulk's_if_all_states_had_one_lifetime": 0.541}}, "density_of_states_at_the_chemical_potential_per_eV_and_atom_of_the_conductor": 0.394, "the_bulk's_density_of_states": 0.376, "work_function_eV": 4.57, "excess_energy_eV_per_atom": 0.139, "excess_energy_per_nominal_surface_J_m2": 1.49}, "PBEsol": {"lengths_scaled_by": 0.9993, "ballistic_conductance_along": {"[1-10]": {"in_quanta_of_2e2_over_h_per_nm_of_width": 20.8, "per_area_of_the_cross_section_per_fOhm_m2": 0.702, "the_bulk's_per_fOhm_m2": 0.89, "over_the_bulk's": 0.789, "quanta_with_the_chemical_potential_shifted_by_eV": {"-0.2": 20.4, "-0.1": 21.1, "+0.1": 21.0, "+0.2": 21.1}, "conductivity_over_the_bulk's_if_all_states_had_one_lifetime": 0.613}, "[001]": {"in_quanta_of_2e2_over_h_per_nm_of_width": 20.5, "per_area_of_the_cross_section_per_fOhm_m2": 0.691, "the_bulk's_per_fOhm_m2": 0.922, "over_the_bulk's": 0.749, "quanta_with_the_chemical_potential_shifted_by_eV": {"-0.2": 21.5, "-0.1": 21.5, "+0.1": 19.6, "+0.2": 19.0}, "conductivity_over_the_bulk's_if_all_states_had_one_lifetime": 0.531}}, "density_of_states_at_the_chemical_potential_per_eV_and_atom_of_the_conductor": 0.41, "the_bulk's_density_of_states": 0.392, "work_function_eV": 4.58, "excess_energy_eV_per_atom": 0.141, "excess_energy_per_nominal_surface_J_m2": 1.52}, "RPBE": {"lengths_scaled_by": 1.0129, "ballistic_conductance_along": {"[1-10]": {"in_quanta_of_2e2_over_h_per_nm_of_width": 20.1, "per_area_of_the_cross_section_per_fOhm_m2": 0.668, "the_bulk's_per_fOhm_m2": 0.865, "over_the_bulk's": 0.772, "quanta_with_the_chemical_potential_shifted_by_eV": {"-0.2": 19.9, "-0.1": 20.5, "+0.1": 20.3, "+0.2": 20.7}, "conductivity_over_the_bulk's_if_all_states_had_one_lifetime": 0.607}, "[001]": {"in_quanta_of_2e2_over_h_per_nm_of_width": 20.3, "per_area_of_the_cross_section_per_fOhm_m2": 0.678, "the_bulk's_per_fOhm_m2": 0.899, "over_the_bulk's": 0.754, "quanta_with_the_chemical_potential_shifted_by_eV": {"-0.2": 21.6, "-0.1": 21.5, "+0.1": 19.7, "+0.2": 18.8}, "conductivity_over_the_bulk's_if_all_states_had_one_lifetime": 0.536}}, "density_of_states_at_the_chemical_potential_per_eV_and_atom_of_the_conductor": 0.416, "the_bulk's_density_of_states": 0.403, "work_function_eV": 4.4, "excess_energy_eV_per_atom": 0.115, "excess_energy_per_nominal_surface_J_m2": 1.2}, "PBEsol+SOC": {"lengths_scaled_by": 0.9993, "ballistic_conductance_along": {"[1-10]": {"in_quanta_of_2e2_over_h_per_nm_of_width": 18.8, "per_area_of_the_cross_section_per_fOhm_m2": 0.636, "the_bulk's_per_fOhm_m2": 0.857, "over_the_bulk's": 0.743, "quanta_with_the_chemical_potential_shifted_by_eV": {"-0.2": 18.3, "-0.1": 18.3, "+0.1": 18.9, "+0.2": 18.6}, "conductivity_over_the_bulk's_if_all_states_had_one_lifetime": 0.534}, "[001]": {"in_quanta_of_2e2_over_h_per_nm_of_width": 17.4, "per_area_of_the_cross_section_per_fOhm_m2": 0.59, "the_bulk's_per_fOhm_m2": 0.869, "over_the_bulk's": 0.678, "quanta_with_the_chemical_potential_shifted_by_eV": {"-0.2": 18.1, "-0.1": 18.4, "+0.1": 17.1, "+0.2": 15.9}, "conductivity_over_the_bulk's_if_all_states_had_one_lifetime": 0.44}}, "density_of_states_at_the_chemical_potential_per_eV_and_atom_of_the_conductor": 0.424, "the_bulk's_density_of_states": 0.395}}, "agreement_on_the_conductance_per_area": {"[1-10]": {"range_across_methods_as_percent_of_their_mean": 10, "it_is": "below the bulk's in every method"}, "[001]": {"range_across_methods_as_percent_of_their_mean": 17, "it_is": "below the bulk's in every method"}}, "inside_the_film": {"about": "In r²SCAN. The shares of the conductance along [1-10] weigh each state by its projections on the atoms' spheres, which favour d orbitals.", "layers": 11, "spacings_of_the_top_layers_in_the_bulk_and_here_A": [[2.086, 1.99], [2.086, 2.081], [2.086, 2.086]], "percent_of_the_conductance_by_layer_from_the_top": [["Al2Pt", 8.9], ["Al2Pt", 8.9], ["Al2Pt", 8.7], ["Al2Pt", 9.2], ["Al2Pt", 9.6], ["Al2Pt", 9.6], ["Al2Pt", 9.6], ["Al2Pt", 9.2], ["Al2Pt", 8.7], ["Al2Pt", 8.9], ["Al2Pt", 8.9]]}, "structure_in_r²SCAN": {"repeat_A": [[4.172, 0.0, 0.0], [0.0, 5.9, 0.0]], "currents'_directions": {"[1-10]": [1.0, 0.0, 0.0], "[001]": [0.0, 1.0, 0.0]}, "atoms_A": [["Pt", 2.086, 2.95, 7.616], ["Al", 0.0, 4.338, 7.638], ["Al", 0.0, 1.563, 7.638], ["Pt", 0.0, 5.9, 9.58], ["Al", 2.086, 1.482, 9.641], ["Al", 2.086, 4.418, 9.641], ["Pt", 2.086, 2.95, 11.711], ["Al", 0.0, 4.434, 11.697], ["Al", 0.0, 1.466, 11.697], ["Pt", 0.0, 5.9, 13.786], ["Al", 2.086, 1.468, 13.788], ["Al", 2.086, 4.432, 13.788], ["Pt", 2.086, 2.95, 15.871], ["Al", 0.0, 4.426, 15.865], ["Al", 0.0, 1.474, 15.865], ["Pt", 0.0, 5.9, 17.95], ["Al", 2.086, 1.473, 17.95], ["Al", 2.086, 4.427, 17.95], ["Pt", 2.086, 2.95, 20.029], ["Al", 0.0, 4.426, 20.035], ["Al", 0.0, 1.474, 20.035], ["Pt", 0.0, 5.9, 22.114], ["Al", 2.086, 1.468, 22.112], ["Al", 2.086, 4.432, 22.112], ["Pt", 2.086, 2.95, 24.189], ["Al", 0.0, 4.434, 24.203], ["Al", 0.0, 1.466, 24.203], ["Pt", 0.0, 5.9, 26.32], ["Al", 2.086, 1.482, 26.259], ["Al", 2.086, 4.418, 26.259], ["Pt", 2.086, 2.95, 28.284], ["Al", 0.0, 4.338, 28.262], ["Al", 0.0, 1.563, 28.262]]}, "run_times": ["r²SCAN relaxation of a bulk crystal, in VASP, 2 runs (3 atoms): 27 to 54 s each on 16 vCPUs (Intel Xeon).", "r²SCAN bands of a bulk crystal, in VASP (3 atoms): 103 s on 32 vCPUs (Intel Xeon).", "PBEsol relaxation of a bulk crystal, in VASP, 2 runs (3 atoms): 10 to 24 s each on 16 vCPUs (Intel Xeon).", "PBEsol bands of a bulk crystal, in VASP (3 atoms): 41 s on 32 vCPUs (AMD EPYC).", "RPBE relaxation of a bulk crystal, in VASP, 2 runs (3 atoms): 9 to 19 s each on 16 vCPUs (AMD EPYC, Intel Xeon).", "RPBE bands of a bulk crystal, in VASP (3 atoms): 67 s on 32 vCPUs (AMD EPYC).", "PBEsol bands with spin–orbit coupling of a bulk crystal, in VASP (3 atoms): 295 s on 32 vCPUs (Intel Xeon).", "PBEsol relaxation of a film, in VASP, 2 runs (33 atoms): 538 to 1,389 s each on 32 vCPUs (AMD EPYC).", "r²SCAN relaxation of a film, in VASP (33 atoms): 700 s on 32 vCPUs (AMD EPYC).", "r²SCAN single point of a film, in VASP, 2 runs (33 atoms): 938 to 1,169 s each on 32 vCPUs (AMD EPYC).", "r²SCAN bands of a film, in VASP (33 atoms): 4,507 s on 32 vCPUs (AMD EPYC).", "r²SCAN single point of a bulk crystal, in VASP (3 atoms): 194 s on 16 vCPUs (Intel Xeon).", "PBEsol bands of a film, in VASP (33 atoms): 1,302 s on 32 vCPUs (AMD EPYC).", "PBEsol single point of a bulk crystal, in VASP (3 atoms): 68 s on 16 vCPUs (AMD EPYC).", "RPBE bands of a film, in VASP (33 atoms): 1,720 s on 32 vCPUs (Intel Xeon).", "RPBE single point of a bulk crystal, in VASP (3 atoms): 63 s on 16 vCPUs (AMD EPYC).", "PBEsol bands with spin–orbit coupling of a film, in VASP (33 atoms): 4,437 s on 32 vCPUs (AMD EPYC)."]}